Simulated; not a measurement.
{"reaction": "[Au(NO₃)(H₂O)₃]²⁺ ⇌ [Au(NO₃)(OH)(H₂O)₂]⁺ + H⁺", "what": "Loss of a proton from Au(III) with 1 × nitrate, at a net charge of +2", "ligand": {"name": "nitrate", "as_a_neutral_molecule": "HNO₃", "SMILES_without_its_movable_protons,_and_with_its_donors_numbered": "[O-:1][N+]([O-:2])=[O:3]"}, "about": "An equilibrium in water at 25 °C and infinite dilution, of the sort that decides what wet etches, cleans and polishes dissolve and keep in solution. A complex here has one central atom, and is given in its lowest form found, with whatever number of bound waters that has. Ions and ligands are crossed to fill series, so many of these species would really precipitate, polymerise or react further, or form too slowly to be seen, and none of that is considered.", "series": ["Loss of a proton from M(III) with 1 × nitrate, at a net charge of +2", "Loss of a proton from Au(III) with 1 × L, at a net charge of +2", "Loss of a proton from Au(III) with n × nitrate, at a net charge of +3 − n", "Loss of a proton from Au(III) with 1 × nitrate, at a net charge of q"], "method": {"solvent": "There are two models of the water, both inside a continuum. The fuller one gives each solute 12 explicit outer waters, beyond any that are bound to its centre. The other has no outer waters. The continuum has no hydrogen bonds, and hydrates small or highly charged ions too weakly, so without outer waters a reaction that neutralises charge is often too favourable by many powers of ten.", "structures": "The learned potential OrbMol-v2, with a cheap continuum and corrections from DFT, searched the number of bound waters, the donors, the protons' places, the shape and the conformation. The lowest forms were then relaxed in B3LYP-D4 by PySCF, in C-PCM water with SMD's radii, with def2-SVP on H to F, def2-TZVP on heavier atoms (less the main groups' f functions), and diffuse functions on N, chalcogens and halogens. They were ranked by their free energy in ωB97M-V, the main method, less 8 kJ/mol for each bound water, which is our estimate of its gain from outer waters. The lowest was given outer waters, as were any close second and any likely form with one or two more bound waters, which may last only among outer ones. The lowest of those was then taken, by that method and the potential's vibrations, or by DFT's own where those were in doubt. It's used in every method. The model with no outer waters uses the form from which that cluster was begun, which needn't be its own lowest. Except under its clusters, a species is described below as it is with no outer waters.", "outer_waters": "The learned potential searched about 250 arrangements of the outer waters on that form, and B3LYP-D4 relaxed the whole of the likeliest cluster in which the solute keeps its protons and ligands. Its vibrations are from one-sided differences of DFT's forces, less the potential's estimate of their anharmonic error. A solute X has the chemical potential of X(H₂O)₁₂, less that of (H₂O)₁₂ at a twelfth of the liquid's concentration. One minimum so stands for the liquid's many arrangements. Bound waters may come off as it relaxes, which leaves more than 12 outer ones, and those further ones are subtracted at water's own chemical potential. The solute's conformation isn't searched again among the waters, so it may keep an inner hydrogen bond that they would really open. A free ligand, or an ion with only water's ligands, usually has the mean of two or three independent searches. Any CCSD(T) value with outer waters is ωB97M-V's, plus what CCSD(T) changes in the reaction without them, in which each proton is for this counted as H₃O⁺ less H₂O. There is none if a species has another form among the waters.", "free_energies": "All methods share the terms for nuclear motion: a rigid rotor with B3LYP-D4's unscaled harmonic vibrations, from differences of its forces, with Grimme's free-rotor entropy for modes under about 100 cm⁻¹. Small imaginary wavenumbers, which waters' nearly free turns often give, count as real. The terms include the spin's multiplicity and the symmetry number, which for a complex and its clusters is that of its donors on the nearest ideal polyhedron, halved if it's chiral and its ligand isn't. A linear complex has the whole molecule's, if that is larger. Other forms, conformers and orbital degeneracy aren't counted. Solutes are at 1 mol/L, and water is the pure liquid.", "energies": "Final energies are single points by PySCF, in the def2-TZVPD basis with density fitting, in SMD's continuum of water at 25 °C, with SMD18's radii for Br and I and at least 2 Å for each metal. Elements past Kr have def2's scalar-relativistic core potentials, and there is no other relativity, no spin–orbit coupling and no counterpoise correction. The second continuum is C-PCM, with 1.2 times the van der Waals radii (1.32 Å for H, and at least 2.4 Å for metals) and no surface tensions. The values in a vacuum are on the same structures. There most ions with two or more negative charges don't bind their last electrons, which only the basis holds in. CCSD(T) is a composite estimate of its basis limit in a vacuum, with ωB97M-V's solvation energy added: Hartree–Fock in quadruple zeta, MP2's correlation extrapolated from triple and quadruple zeta (both by PySCF), and Psi4's DLPNO-CCSD(T) less its local MP2 in triple zeta, with its normal cut-offs, but for a tight one on pairs and looser ones on triples. The bases are jun-cc-pV(n+d)Z for H, B to F and Al to Cl, cc-pwCVnZ for the d block, and aug-cc-pwCVnZ less its highest diffuse shell for the heavier p block, with core potentials from Cu on. The d block's outer cores and the heavier p block's d shells are correlated, and other cores are frozen. On 14 small reactions of ours, the local approximation was 0.014 eV (0.6% of their mean size) from canonical CCSD(T) on average, and at most 0.04 eV (3%), and bound every complex a little too weakly.", "water": "With outer waters, a water molecule's chemical potential is the step from (H₂O)₁₂ to (H₂O)₁₃, by the means of about 16 searches of each. Without them, it's that of one molecule in the continuum, at 55.34 mol/L.", "protons": "With outer waters, the proton's chemical potential is calculated, as the step from (H₂O)₁₂ to H⁺(H₂O)₁₂. Without them it isn't calculated: its hydration free energy is −1112.5 kJ/mol, which Tissandier and colleagues derived from measurements (as given by Kelly, Cramer and Truhlar, J. Phys. Chem. B 111, 408).", "properties": "Charges, spins and Wiberg's bond orders are of ωB97M-V's orbitals in SMD, in intrinsic atomic orbitals that are built on the free atoms' Hartree–Fock orbitals. The frontier levels are that calculation's too, where the lowest empty one is often a diffuse state, and the dipole is about the centre of mass.", "tests": "Of 464 species that were searched again with twice the starts, 13 came out over 14 kJ/mol lower with outer waters, which is 2.5 powers of ten in a constant, and 13 as much higher. The largest fall was 25 kJ/mol. Of 925 searches of outer waters on ions that had several, 1 ended over 25 kJ/mol above their middle one, or the lower of two. Such a stray is left out, but wouldn't be noticed in a complex with a ligand, which nearly always has only one. In 189 reactions with no outer waters, ωB97M-V/def2-QZVPPD was 2.9 kJ/mol from the main method on average (4.2% of their free energies' mean size). In 189 reactions with no outer waters, ωB97M-V by Psi4 was 0.9 kJ/mol from the main method on average (1.3% of their free energies' mean size).", "runs": "The runs below include those on rival forms, whose warnings needn't apply to the forms that are used."}, "results": [{"model": "with 12 outer waters", "equation": "[Au(NO₃)(H₂O)₃]²⁺ ⇌ [Au(NO₃)(OH)(H₂O)₂]⁺ + H⁺", "known_error": "Against 183 pKa values of complexes and oxoacids that were measured, or follow from measured constants, ωB97M-V's values with 12 outer waters were 1.6 powers of ten off on average (26% of their mean size), with a mean error of −0.3. The other methods' average misses were: PBE0-D3(BJ) 2.2, r²SCAN-D4 2.6, CCSD(T) 2.1 (on 81). Between like-charged cases that differ only in the ion or the ligand, the 1548 changes were off by 55% of their measured mean size, and 90% of the 1221 of a power of ten or more had the right sign. Within one oxidation state, the 563 changes were off by 80% of their measured mean size, and 85% of the 362 of a power of ten or more had the right sign. The check of ωB97M-V, whose marks were 2 powers of ten, 50% and 85%, was missed. For the 27 with this case's charges, the mean error was −0.4, with a standard deviation of 1.6. Too few have this ion or this ligand to give an error for those.", "scatter": "Independent searches of one solute's outer waters scatter by about 6 kJ/mol, which here is a standard deviation of about 1.4 in the value.", "pKa": {"ωB97M-V": -3.0, "PBE0-D3(BJ)": -2.5, "r²SCAN-D4": -2.6, "CCSD(T)": -3.6}, "agreement": "The 4 methods agree in sign, and span 1.1, or 37% of ωB97M-V's value. They share the structures and the model of the water, whose errors aren't in that spread."}, {"model": "with no outer waters", "equation": "[Au(NO₃)(H₂O)₃]²⁺ ⇌ [Au(NO₃)(OH)(H₂O)₂]⁺ + H⁺", "known_error": "Against 184 pKa values of complexes and oxoacids that were measured, or follow from measured constants, ωB97M-V's values with no outer waters were 3.7 powers of ten off on average (61% of their mean size), with a mean error of −1.6. The other methods' average misses were: PBE0-D3(BJ) 3.7, r²SCAN-D4 3.6, LC-ωPBE-D3(BJ) 3.8, CCSD(T) 4.3 (on 98). Between like-charged cases that differ only in the ion or the ligand, the 1583 changes were off by 91% of their measured mean size, and 87% of the 1256 of a power of ten or more had the right sign. Within one oxidation state, the 564 changes were off by 118% of their measured mean size, and 85% of the 363 of a power of ten or more had the right sign. The check of ωB97M-V, whose marks were 2 powers of ten, 50% and 85%, was missed. For the 27 with this case's charges, the mean error was −3.1, with a standard deviation of 2.6. Too few have this ion or this ligand to give an error for those.", "pKa": {"ωB97M-V": -16.3, "PBE0-D3(BJ)": -14.0, "r²SCAN-D4": -14.7, "LC-ωPBE-D3(BJ)": -13.6, "CCSD(T)": -15.3}, "agreement": "The 5 methods agree in sign, and span 2.7, or 17% of ωB97M-V's value. They share the structures and the model of the water, whose errors aren't in that spread.", "in_another_continuum": {"ωB97M-V in C-PCM": -25.5}}], "free_energy's_parts_kJ_per_mol": {"ωB97M-V energy in a vacuum": 385.1, "ωB97M-V SMD solvation": 692.6, "the protons' cited hydration": -1112.5, "B3LYP-D4 nuclear motion, with spin and symmetry": -58.4, "total with no outer waters": -93.3, "ωB97M-V change to the model with outer waters": 76.1, "total with 12 outer waters": -17.2}, "species": [{"species": "[Au(NO₃)(H₂O)₃]²⁺", "spin": "singlet", "spins_tried": ["singlet"], "coordination_number": 4, "shape": "square planar", "opposite_each_other": ["H₂O and H₂O", "H₂O and O of NO₃"], "bonds_to_the_centre": [{"donor": "O of NO₃", "B3LYP-D4_lengths_Å": [1.979], "ωB97M-V_bond_orders": [0.51]}, {"donor": "H₂O", "B3LYP-D4_lengths_Å": [2.019, 2.02, 2.041], "ωB97M-V_bond_orders": [0.39, 0.39, 0.35]}], "ωB97M-V_charges_e": {"Au": 1.59, "NO₃": -0.52, "H₂O, on average": 0.31}, "most_positive_proton": {"on": "O", "ωB97M-V_charge_e": 0.48, "B3LYP-D4_bond_length_Å": 0.981}, "ωB97M-V_levels_eV": {"highest filled": -11.747, "lowest empty": -2.952}, "ωB97M-V_dipole_D": 14.99, "ωB97M-V_SMD_solvation_energy_kJ_per_mol": -1089.4, "CCSD_T1_diagnostic": 0.0216, "B3LYP-D4_zero_point_energy_kJ_per_mol": 250.1, "symmetry_number": 2, "searched": {"relaxations by the learned potential": 176, "constitutions ranked by DFT": 7, "forms that DFT began to relax": 8}, "B3LYP-D4_harmonic_wavenumbers_cm⁻¹": "28 82 108 119 168 180 191 209 221 254 262 368 487 494 536 706 754 769 788 790 798 893 929 982 1004 1330 1589 1602 1629 1652 3608 3617 3624 3679 3684 3690", "B3LYP-D4_atoms_Å": "Au 0.000 0.000 0.000; O -0.713 1.846 -0.034; N 0.218 2.842 0.042; O 1.384 2.534 0.140; O -0.262 3.948 0.002; O -0.102 -0.075 -2.015; O -0.023 0.057 2.020; O 0.645 -1.936 -0.046; H -0.294 0.801 -2.416; H 0.740 -0.388 -2.410; H 0.619 0.710 2.373; H 0.205 -0.808 2.423; H 1.504 -2.049 0.413; H 0.014 -2.547 0.390", "its_clusters_with_outer_waters": [{"hydrogen_bonds_given_to_the_outer_waters": 6, "hydrogen_bonds_taken_from_them": 2, "ωB97M-V_charge_on_them_e": 0.84, "B3LYP-D4_bonds_to_the_centre_Å": {"O of NO₃": [2.01], "H₂O": [1.999, 2.003, 2.003]}, "ωB97M-V_chemical_potential_less_that_with_no_outer_waters_kJ_per_mol": -123.3}], "the_first_cluster's_B3LYP-D4_atoms_Å": "Au 0.000 0.000 0.000; O -1.928 -0.544 0.168; N -2.860 0.307 -0.263; O -2.522 1.414 -0.650; O -3.996 -0.119 -0.224; O -0.189 -0.072 -1.989; O 0.066 0.059 2.001; O 1.959 0.377 -0.180; H 0.225 0.788 -2.430; H 0.287 -0.913 -2.358; H 0.374 1.000 2.321; H 0.717 -0.656 2.368; H 2.235 1.293 0.221; H 2.536 -0.377 0.241; O 0.893 3.869 -1.047; H 0.949 4.801 -1.310; H 0.124 3.804 -0.414; O 3.337 -1.558 0.698; H 3.334 -2.161 -0.101; H 4.266 -1.339 0.875; O 1.064 2.924 5.292; H 1.265 3.853 5.493; H 1.788 2.425 5.704; O 4.677 -1.514 -3.285; H 4.268 -0.632 -3.110; H 5.613 -1.411 -3.057; O 0.734 2.405 2.655; H 0.900 2.613 3.611; H 1.550 2.612 2.148; O 3.345 0.838 -2.672; H 3.998 1.521 -2.453; H 2.925 0.610 -1.817; O 0.868 -2.211 -2.866; H 1.690 -2.497 -2.391; H 1.118 -2.149 -3.801; O 1.623 -1.781 2.821; H 2.078 -1.575 3.652; H 2.328 -1.813 2.130; O 2.585 2.686 0.654; H 2.098 3.254 -0.004; H 3.526 2.913 0.592; O 3.172 -2.930 -1.576; H 3.371 -3.879 -1.595; H 3.818 -2.497 -2.201; O 0.817 1.984 -3.040; H 1.760 1.712 -3.105; H 0.811 2.701 -2.357; O -1.037 3.506 0.794; H -0.506 3.141 1.537; H -1.560 2.755 0.462"}, {"species": "[Au(NO₃)(OH)(H₂O)₂]⁺", "spin": "singlet", "spins_tried": ["singlet"], "coordination_number": 4, "shape": "square planar", "opposite_each_other": ["H₂O and O of NO₃", "H₂O and OH"], "bonds_to_the_centre": [{"donor": "O of NO₃", "B3LYP-D4_lengths_Å": [1.991], "ωB97M-V_bond_orders": [0.45]}, {"donor": "OH", "B3LYP-D4_lengths_Å": [1.943], "ωB97M-V_bond_orders": [0.62]}, {"donor": "H₂O", "B3LYP-D4_lengths_Å": [2.046, 2.083], "ωB97M-V_bond_orders": [0.33, 0.27]}], "ωB97M-V_charges_e": {"Au": 1.52, "NO₃": -0.59, "H₂O, on average": 0.25, "OH": -0.42}, "most_positive_proton": {"on": "O", "ωB97M-V_charge_e": 0.47, "B3LYP-D4_bond_length_Å": 0.979}, "ωB97M-V_levels_eV": {"highest filled": -11.339, "lowest empty": -1.906}, "ωB97M-V_dipole_D": 14.47, "ωB97M-V_SMD_solvation_energy_kJ_per_mol": -396.9, "CCSD_T1_diagnostic": 0.0194, "B3LYP-D4_zero_point_energy_kJ_per_mol": 212.8, "symmetry_number": 1, "searched": {"relaxations by the learned potential": 176, "constitutions ranked by DFT": 8, "forms that DFT began to relax": 9}, "B3LYP-D4_harmonic_wavenumbers_cm⁻¹": "82i 45 80 100 136 161 174 194 200 223 235 358 447 474 612 674 702 723 795 800 845 905 930 1062 1324 1582 1595 1619 3647 3668 3717 3726 3740", "B3LYP-D4_atoms_Å": "Au 0.000 0.000 0.000; O 1.451 -0.928 -0.999; N 1.563 -2.258 -0.796; O 2.459 -2.780 -1.422; O 0.793 -2.801 -0.030; O 1.223 0.087 1.684; O -1.439 1.105 0.946; O -1.156 -0.051 -1.561; H -0.649 -0.473 -2.279; H 1.135 -0.708 2.245; H -1.641 0.761 1.840; H -2.285 1.111 0.452; H 1.024 0.852 2.258", "its_clusters_with_outer_waters": [{"hydrogen_bonds_given_to_the_outer_waters": 4, "hydrogen_bonds_taken_from_them": 2, "ωB97M-V_charge_on_them_e": 0.44, "B3LYP-D4_bonds_to_the_centre_Å": {"O of NO₃": [2.02], "OH": [1.965], "H₂O": [2.0, 2.032]}, "ωB97M-V_chemical_potential_less_that_with_no_outer_waters_kJ_per_mol": -54.2}], "the_first_cluster's_B3LYP-D4_atoms_Å": "Au 0.000 0.000 0.000; O 1.751 0.613 -0.800; N 2.650 -0.333 -1.043; O 3.724 0.059 -1.454; O 2.341 -1.501 -0.849; O 0.975 -0.331 1.752; O -1.799 -0.477 0.732; O -0.819 0.348 -1.752; H -1.777 0.205 -1.656; H 0.624 -1.157 2.241; H -1.848 -0.395 1.756; H -2.015 -1.459 0.477; H 0.788 0.436 2.417; O 2.125 -2.250 4.975; H 2.922 -2.353 4.388; H 2.233 -2.893 5.693; O 0.051 -2.212 3.247; H -0.232 -3.079 2.864; H 0.755 -2.372 3.924; O -1.862 -0.330 3.293; H -1.259 -1.093 3.485; H -2.716 -0.534 3.705; O 0.371 1.412 3.517; H -0.538 1.071 3.636; H 0.865 1.092 4.318; O -2.256 -2.893 0.090; H -1.651 -3.153 -0.677; H -3.165 -3.071 -0.199; O -0.556 -3.663 -1.752; H 0.176 -4.022 -1.197; H -0.178 -2.948 -2.317; O 1.711 0.393 5.653; H 1.913 -0.553 5.447; H 2.572 0.806 5.820; O -0.883 -4.395 1.945; H -1.381 -5.093 2.397; H -1.522 -3.945 1.342; O 0.306 -1.579 -3.358; H -0.130 -0.843 -2.864; H -0.135 -1.603 -4.220; O 1.142 -4.868 0.070; H 1.954 -4.414 0.379; H 0.495 -4.772 0.803; O 4.228 -2.465 3.308; H 3.968 -2.801 2.416; H 4.632 -1.600 3.144; O 3.501 -3.478 0.837; H 4.265 -3.953 0.471; H 3.341 -2.743 0.214"}], "run_times": ["a search by a learned potential (OrbMol-v2, with a cheap continuum), with single points and forces by B3LYP-D4 in C-PCM water in PySCF, 2 runs (16 to 17 atoms): 269 to 275 s each on 8 vCPUs (AMD EPYC).", "relaxation of the likeliest forms by B3LYP-D4 in C-PCM water, in PySCF, 3 runs (13 to 17 atoms): 535 to 681 s each on 8 vCPUs (AMD EPYC).", "a search by a learned potential (OrbMol-v2, with a cheap continuum), with single points by B3LYP-D4 in C-PCM water in PySCF (3 atoms): 18 s on 8 vCPUs (AMD EPYC).", "relaxation of the likeliest forms by B3LYP-D4 in C-PCM water, in PySCF (3 atoms): 17 s on 4 vCPUs (AMD EPYC).", "vibrations by B3LYP-D4 in C-PCM water, in PySCF (3 atoms): 5 s on 4 vCPUs (AMD EPYC).", "def2-TZVPD single points in PySCF, in four functionals in SMD water, and in ωB97M-V also in C-PCM and a vacuum, 7 runs (3 to 14 atoms): 11 to 481 s each on 4 vCPUs (AMD EPYC, Intel Xeon).", "vibrations by B3LYP-D4 in C-PCM water, in PySCF, 2 runs (13 to 14 atoms): 152 to 250 s each on 16 vCPUs (AMD EPYC).", "a search of outer waters by a learned potential (OrbMol-v2, with a cheap continuum), 2 runs (49 to 50 atoms): 630 to 1,319 s each on 32 vCPUs (AMD EPYC, Intel Xeon).", "relaxation with outer waters by B3LYP-D4 in C-PCM water, in PySCF, 2 runs (49 to 50 atoms): 566 to 687 s each on 16 vCPUs (Intel Xeon).", "vibrations with outer waters by B3LYP-D4 in C-PCM water, in PySCF, 4 runs (49 to 50 atoms): 1,484 to 2,024 s each on 32 vCPUs (AMD EPYC, Intel Xeon).", "def2-TZVPD single points in PySCF, in three functionals in SMD water, 2 runs (49 to 50 atoms): 1,617 to 1,872 s each on 16 vCPUs (AMD EPYC)."]}